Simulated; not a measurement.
{"title": "Diffusion of Ge through CsCl-type RuSi, by Ru vacancies", "series": ["Ge in silicides, on a metal's site", "Guests in CsCl-type RuSi, on the Ru site"], "method": "Plane-wave PAW DFT in our DFT code, in a neutral periodic cell of the ideal crystal, of fixed size, at 0 K, with no zero-point energy or spin–orbit coupling. The learned potential PET-OMat-S 1.0 proposed starting structures, and gives none of the values. r²SCAN relaxed them with quicker settings: a 2×2×2 k-mesh, a smearing of 0.2 eV, coarser grids, larger cores for a host's late metals, and plane waves that fade out around 390 eV. r²SCAN's energies are single points at those structures, on a 6×6×6 mesh (interpolated from a coarser one) with that cutoff at 450 eV and a search for lower electronic and magnetic states, and are extrapolated from a smearing of 0.1 eV to none. PBEsol, RPBE and optB86b-vdW gave single points on the coarse mesh, with spin only where r²SCAN has moments and with those structures stretched to each one's own lattice, and take r²SCAN's correction for the mesh.", "search": "The potential found 8 forms and tried 59 paths between them. r²SCAN then made 11 relaxations, screened the saddles that could matter by single points, and made 9 climbing-image elastic bands, from bent starts. No saddle's vibrations were calculated. The search allows one vacancy, within 5.3 Å of the guest, and at most one host atom on a wrong site, so it leaves out clusters of vacancies. This is diffusion through the perfect lattice, while in a real film grain boundaries are often much faster.", "definitions": "The migration barrier is the highest saddle of the lowest path found on which the guest can travel without end, over the defect's lowest form. The pair has to travel as a whole, so the vacancy must also get round the guest, or leave it and come back. A binding energy is positive where the two attract. The activation energies are the highest saddle over the lone guest on its site, with and without the cost of making the vacancy, and hold at low temperature while few guests are paired. But where a vacancy costs less than the binding energy, most guests on these sites are paired in equilibrium, so the one with equilibrium vacancies counts from the pair, and equals the migration barrier. Clusters aren't allowed for. A guest that prefers another sort of site has to pay that difference too. A removed host atom goes to a reservoir at either of two limits. Each is where the host meets that pure element (hexagonal close-packed Ru; diamond-cubic Si) or, if that comes first, where the other element's vacancies cost nothing. Each method has its own limits, which are named as in r²SCAN. These are outer bounds, which ignore antisites, the host's other compounds and any that the guest would form. A relaxation volume is by how much the defect would swell a free crystal, and directions are on the conventional cell's three axes.", "known_errors": "Against measurements, the main method's activation energies with equilibrium vacancies, taken at a pure element's chemical potential or midway between the two and not at these records' narrower limits, were 51% off on average (2.25 eV, and at worst 101% too high, for Mo in MoSi₂) for 10 cases in TiC, ZrC, NbC, NiAl, MoSi₂, TiSi₂, CoSi₂ and TiN, and 9 were too high. That misses our mark for the values. The other functionals erred alike. The cell's size and the search's limits explain a part. The rest, which wasn't tested, is probably that real samples are off stoichiometry, and diffuse by clusters of defects or along boundaries. So diffusion in a real film may be many decades faster. The barrier wasn't checked apart from the other terms. In tests, a final mesh 1.6 times as dense moved 9 barriers by 0.01 eV on average (0.4% of their size, and 0.03 eV at most), and 21 vacancies' formation energies by 0.03 eV on average (1.4% of their size, and 0.13 eV at most). Cells of twice the size moved 14 barriers by 0.09 eV on average (3.0% of their size, and 0.39 eV at most), and 12 vacancies' formation energies by 0.07 eV on average (2.3% of their size, and 0.29 eV at most). VASP in our DFT code's place moved 7 barriers by 0.01 eV on average (0.3% of their size, and 0.02 eV at most), and 4 vacancies' formation energies by 0.01 eV on average (0.3% of their size, and 0.02 eV at most). The search can miss a lower path or form. Of 53 routes that a test searched again, twice as hard and with other potentials, 4 ended with a saddle or a resting form over 0.1 eV lower, and 2 with one that much higher, by up to 23% of the barrier. Binding energies are less sure in proportion. The denser mesh moved 7 of them by 0.03 eV on average (9% of their size, and 0.06 eV at most), and the larger cells moved 10 by 0.04 eV (10%, and 0.14 eV at most).", "doubts": ["Some of these results are doubtful; see the notes after them."], "host": {"name": "CsCl-type RuSi", "structure": "CsCl type", "space_group": "Pm-3m (221)", "r²SCAN lattice constants, Å": [2.914, 2.914, 2.914], "r²SCAN bulk modulus, GPa": 279, "supercell": "108 sites, at least 12.36 Å from their images", "formation energy, eV per atom": {"r²SCAN": -0.65, "PBEsol": -0.71, "RPBE": -0.6, "optB86b-vdW": -0.59}, "r²SCAN mean Bader charges, e": {"Ru": -0.78, "Si": 0.78}, "r²SCAN chemical potentials, in eV from the pure elements'": {"Si-rich": {"Ru": -1.3, "Si": 0.0}}}, "values": {"migration barrier, eV": {"r²SCAN": 3.04, "PBEsol": 3.19, "RPBE": 2.79, "optB86b-vdW": 2.88}, "vacancy's formation energy, eV": {"against pure Ru": {"r²SCAN": 1.98, "PBEsol": 2.03, "RPBE": 1.86, "optB86b-vdW": 1.89}, "Ru-rich (where Si vacancies cost nothing)": {"PBEsol": 1.52, "RPBE": 1.13, "optB86b-vdW": 1.31}, "Si-rich": {"r²SCAN": 0.68, "PBEsol": 0.6, "RPBE": 0.66, "optB86b-vdW": 0.71}}, "activation energy with equilibrium vacancies, eV": {"Ru-rich (where Si vacancies cost nothing)": {"r²SCAN": 3.62, "PBEsol": 4.41, "RPBE": 3.64, "optB86b-vdW": 3.9}, "Si-rich": {"r²SCAN": 3.35, "PBEsol": 3.49, "RPBE": 3.17, "optB86b-vdW": 3.3}}, "binding energy of the lowest pair, eV": {"r²SCAN": 0.37, "PBEsol": 0.3, "RPBE": 0.28, "optB86b-vdW": 0.29}, "activation energy at a fixed concentration of vacancies, eV": {"r²SCAN": 2.67, "PBEsol": 2.89, "RPBE": 2.51, "optB86b-vdW": 2.58}, "r²SCAN binding energy of a pair 5.05 Å apart, eV": 0.37, "the path's highest hop that moves the guest": {"in which": "an atom of Si moves 2.45 Å and the guest moves 2.29 Å", "its top over the lowest pair, eV": {"r²SCAN": 0.68, "PBEsol": 0.74, "RPBE": 0.66, "optB86b-vdW": 0.66}}, "directions": "That barrier is for travel in all three dimensions."}, "rates": {"about": "Each is log₁₀ of a rate in s⁻¹, as ν exp(−E/kT) with that functional's energy. ν is 4.1 THz, the frequency in a sine-shaped well of the limiting hop's r²SCAN height, length and mass. That leaves out the entropy and the number of equivalent hops, which can add two or more decades, and an error of 0.1 eV is 0.75 decades at 400 °C.", "one pair's passages over the highest saddle": {"100 °C": {"r²SCAN": -28.5, "PBEsol": -30.5, "RPBE": -25.1, "optB86b-vdW": -26.2}, "400 °C": {"r²SCAN": -10.2, "PBEsol": -11.3, "RPBE": -8.3, "optB86b-vdW": -8.9}, "800 °C": {"r²SCAN": -1.7, "PBEsol": -2.4, "RPBE": -0.5, "optB86b-vdW": -0.9}}}, "the lowest form, in r²SCAN": {"form": "The guest is on a site of Ru, 0.35 Å from its centre. Empty site: Ru (4.7 Å from the guest).", "guest's nearest atoms' distances, Å": {"Si": [2.54, 2.55, 2.55, 2.7, 2.7, 2.71, 2.75, 2.81], "Ru": [2.69, 2.69, 2.7, 3.16, 3.16, 3.16]}, "guest's Bader charge, e": -0.07, "guest's Bader volume, Å³": 13.9, "guest's moment, μB": 0.0, "relaxation volume, Å³": 0.5, "atoms around the guest (x y z from it, Å)": "Si -1.31 1.31 -1.74; Si 1.75 1.30 1.31; Si -1.31 -1.75 1.31; Ru 0.20 2.67 -0.20; Ru -2.67 -0.21 -0.20; Si 1.69 1.26 -1.68; Ru 0.21 -0.21 2.68; Si -1.26 -1.69 -1.68; Si 1.69 -1.69 1.26; Si -1.59 1.59 1.58; Si 1.63 -1.63 -1.62; Ru 0.21 -0.21 -3.14; Ru 3.15 -0.20 -0.20; Ru 0.20 -3.15 -0.20"}, "the highest saddle, in r²SCAN": {"on a hop in which": "an atom of Ru moves 2.9 Å", "guest's nearest atoms' distances, Å": {"Si": [2.26, 2.34, 2.5, 2.5, 2.63, 2.85, 2.85], "Ru": [2.55, 2.64, 2.64]}, "guest's Bader charge, e": -0.39, "guest's Bader volume, Å³": 13.9, "guest's moment, μB": 0.0, "relaxation volume, Å³": 9.5, "atoms around the guest (x y z from it, Å)": "Si 1.15 -1.55 1.18; Si -1.40 1.26 -1.40; Si 1.84 1.15 -1.24; Si -1.24 1.15 1.84; Ru 0.19 2.53 0.19; Si -1.25 -1.94 -1.25; Ru -2.60 -0.38 0.25; Ru 0.25 -0.38 -2.61; Si 1.73 -1.88 -1.25; Si -1.27 -1.88 1.74; Si 2.20 0.58 2.20; Ru 3.27 -0.40 0.21; Ru 0.23 -0.40 3.28; Ru 0.24 -3.46 0.23"}, "path": {"about": "Energies here are r²SCAN's with the quicker settings, over form A, which is the lowest with the final ones. These hops can be repeated without end, and each round advances the guest by 2.06 Å along [1 1 0] on average.", "forms": {"A": {"energy, eV": 0.0, "form": "The guest is on a site of Ru, 0.35 Å from its centre. Empty site: Ru (4.7 Å from the guest)."}, "B": {"energy, eV": 0.11, "form": "The guest is on a site of Ru, 0.03 Å from its centre. Empty site: Ru (4.1 Å from the guest)."}, "C": {"energy, eV": 0.2, "form": "The guest is on a site of Si, 0.25 Å from its centre. Empty or shared site: Ru (2.3 Å from the guest). An atom of Si (2.8 Å from the guest) stands on a site of Ru."}}, "hops": [{"from": "A", "to": "B", "in which": "an atom of Ru moves 2.9 Å", "top, eV": 2.98}, {"from": "B", "to": "C", "in which": "an atom of Si moves 2.45 Å and the guest moves 2.29 Å", "top, eV": 0.72}, {"from": "C", "to": "C", "in which": "an atom of Si moves 2.54 Å and an atom of Si moves 2.54 Å", "top, eV": 0.84}, {"from": "C", "to": "B", "in which": "an atom of Si moves 2.45 Å and the guest moves 2.29 Å", "top, eV": 0.72}, {"from": "B", "to": "A", "in which": "an atom of Ru moves 2.9 Å", "top, eV": 2.98}]}, "notes_on_the_results": {"doubts": ["In r²SCAN the guest and a vacancy on the Ru sites still attract by 0.37 eV when 5.05 Å apart. If that comes from the cell's size, that site's solution, binding and activation energies are off by up to as much.", "A host atom's hop limits the path, and atoms can take wrong sites well under its top. Cycles with two host atoms on wrong sites weren't tried, so the barrier is an upper bound."]}, "run_times": ["r²SCAN relaxation of the perfect supercell, in our DFT code (108 atoms): 90 s on 16 vCPUs (Intel Xeon).", "r²SCAN single points at the full cutoff, on the fine mesh with a search for lower electronic states, and on the coarse mesh, in our DFT code, 7 runs (107 to 108 atoms): 39 to 54 s each on one H100.", "single points in PBEsol, RPBE, optB86b-vdW, in our DFT code, 4 runs (107 to 108 atoms): 10 to 21 s each on one H100.", "relaxations of a reference crystal or molecule in each functional, in our DFT code, 8 runs (2 to 8 atoms): 6 to 20 s each on 8 vCPUs (AMD EPYC).", "a search for forms and paths with the learned potential PET-OMat-S 1.0, which only proposes structures (107 atoms): 1,353 s on 8 vCPUs (AMD EPYC).", "a stretch of the search for the lowest path, which is many r²SCAN relaxations and elastic bands, in our DFT code (107 atoms): 197 s on one H100.", "a search for single sites' forms with the learned potential PET-OMat-S 1.0, which only proposes structures, 2 runs (107 to 108 atoms): 42 to 286 s each on 4 vCPUs (AMD EPYC, Intel Xeon).", "r²SCAN relaxations of one site, in our DFT code, 2 runs (107 to 108 atoms): 37 to 39 s each on 8 vCPUs (AMD EPYC)."]}